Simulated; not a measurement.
{"property": "capture of carriers at a defect's level", "host": "α-quartz SiO₂", "formula": "SiO2", "space_group": "P3_221", "defect": "C on a site of O next to C on a site of O", "symbol": "C_O–C_O", "level": "(+1/0)", "method": "Every value is calculated by DFT, and not measured, in our plane-wave PAW DFT code. Each is under its method's name: the screened hybrid HSE06; DD-r²SCAN, which is r²SCAN with a share of 1/ε∞ = 0.417 of unscreened exact exchange; the middle-range hybrid HISS; or plain r²SCAN, whose gap is too narrow. The cell has 144 sites, on r²SCAN's lattice, with one mean-value k-point and smooth cutoffs centred on 510 eV (HSE06 and HISS) and 540 eV (DD-r²SCAN and r²SCAN). Each charge's start came from a search of many sites, shapes and spins in r²SCAN and HSE06, on an earlier build. HSE06 relaxed those starts. To find two states that a downhill path joins, one charge's structure is then given the other charge and relaxed. Each method relaxed both states at those spins, and followed each along the line through the minima, with closed shells kept unpolarised. Lower electronic states were searched for at both minima's structures, and not at the other points. The points take a looser SCF tolerance than the default, which moved a test's energy by under 0.2 meV. Where the carrier leaves its orbital on the defect, the difference of the two curves is extended as a straight line. Levels have Kumagai and Oba's correction (Phys. Rev. B 89, 195205), and count from that method's own band edges. The ions beyond the cell are added, as a second vibration that a point charge displaces, to the relaxation energies, Huang–Rhys factors, light, barriers and cross-sections. Cross-sections follow Alkauskas, Yan and Van de Walle (Phys. Rev. B 90, 075202), on each method's anharmonic curves. All take HSE06's electron–phonon coupling with the bands within 26 meV of the edge, uncorrected for the cell's charge, and a point charge's Sommerfeld factor at HSE06's harmonic mean mass. That analysis is by our own code. There is no spin–orbit coupling, dispersion term, vibrational entropy or narrowing of the gap by vibrations.", "lab_check": {"result": "This kind missed most of the marks that were set before it was compared with measurements. Only its levels passed. The figures are HSE06's, mostly for Si, Ge and GaN, and no gate oxide or silicon nitride was checked.", "levels": "Passed in HSE06 and DD-r²SCAN, and missed in the other two. 55 of 57 were found, and missed by 0.13 eV on average (10% of the gap), and by up to 0.67. DD-r²SCAN's missed by 0.13, HISS's by 0.18 and r²SCAN's by 0.28. Differences within a host missed by 0.14 eV, which is 90% of their mean size, though those over 0.2 eV had the right sign in 93% of pairs. The only three in oxides (Ga₂O₃ and ZnO) were all about 0.4 eV too shallow (34 to 71% of their depth). HSE06's gaps of GaN and AlN are 8% too narrow, and the other hybrids' 5 to 16% too wide. Oxides' gaps may be further off.", "relaxation_energies": "Missed. 20 were too large by 0.17 eV on average (53% of the measured mean), as an offset and not a factor, and the other hybrids' were larger still. In GaN about 0.07 eV of that comes from how the measured ones are defined. Changes within a host were good to 28%, and those over 0.1 eV had the right sign in 96% of pairs. Ten phonon energies were 37% too low, largely as they leave out the ions beyond the cell.", "light": "Missed. All 16 energies were too low, by 0.45 eV on average (17%; DD-r²SCAN's missed by 12% and HISS's by 11%) and by up to 1.3 in ZnO, though changes over 0.2 eV within a host all had the right sign. Ten widths in GaN were within 11% on average, but their order was unreliable.", "cross_sections": "Missed badly. 30 of 44 got a value. The 16 that release under three times their relaxation energy were off by a median factor of 10, and by up to 10⁵. The other 14 were off by a median factor of about 6,000, and by up to 10¹⁰ or more, nearly all too low, as were all 7 at attractive centres.", "barriers": "Missed. The cross-sections' own had a value for only 11, which missed by 0.02 eV on average, or as much as their size. Of the 16 classical barriers on the curves, 8 were under 0.1 eV, and the rest were 0.12 to 2.3 eV. So a high barrier or a small cross-section here doesn't show that the real capture is slow."}, "known_error": "A random sample, of 69 levels of 25 defects, was repeated in HSE06 in a cell about twice as large, at one k-point. In gaps over 2 eV the levels moved by 0.3% of the gap on average, the relaxation energies by 1.5% of their mean and the barriers by 5% of theirs. In narrower gaps those were 1.3%, 7% and 27%, the last mostly in a few cases. Cross-sections typically moved under twofold, but at worst by over 10⁵ (in Ge). By the later, fuller set of those repeats, about one in nine distances between the minima, and one in seven Huang–Rhys factors, moved by 10% or more. Searching 26 crossings in all coordinates changed their barriers by about 20% of their mean, and lowered 5 by over 0.1 eV. In a small cell, VASP's HSE06 repeated 172 sums of the two relaxation energies to 0.3% of their mean in the wider gaps, and to 0.5% in the narrower. In one more it ended in another electronic state, and was 55% higher. A barrier that rests on an extended curve is rough. Searching 61 defects again, with three times the random moves, found a lower state at 7 of their 183 stable charges (4%).", "definitions": "Q is the mass-weighted distance along the straight line from the higher charge's minimum (x = 0) to the lower's (x = 1). A charge's relaxation energy is its energy at the other's structure above its own minimum. Its phonon energy is from the cell's curvature along Q about that minimum, and its Huang–Rhys factor counts the phonons in its relaxation. A barrier on the curves is the least classical energy at which the two states meet, with the carrier at its band's edge. Tunnelling or a crossing off the line can make a real activation energy far lower, and a repulsive centre's field adds to it. Marcus's is (released − λ)²/4λ, for the mean relaxation energy λ, where the two are within twofold. A capture is inverted if it releases more than the final charge's relaxation energy. Light's energies are vertical ones, between the level and that band's edge. They're given where they lie in the gap and both charges keep the carrier on the defect, and don't show that it glows. A width is at half height, for a Gaussian. It takes one vibration along the line for all those in the cell, and so is narrower than they would give wherever soft and stiff ones both take part. A cross-section is for direct capture by many phonons alone, into one final structure, and is the coefficient over √(3kT/m), with the density-of-states mass. It leaves out capture through excited or hydrogen-like states, other vibrations, Auger capture and light, so a real one can be far larger. The carrier is taken to be in its band, though many oxides trap holes by themselves. A host's atom between the sites, with an empty site beside it, has sometimes just swung aside by about 1 Å, with its bonds whole. A small v is a vacancy.", "notes_with_values_in_HSE06_unless_they_name_another_method": ["Some of these results are doubtful; see the notes after them."], "band_gap_eV": {"HSE06": 7.82, "DD-r²SCAN": 10.58, "HISS": 8.97, "r²SCAN": 6.61}, "level_above_valence_band_eV": {"HSE06": 1.87, "DD-r²SCAN": 3.57, "HISS": 2.5, "r²SCAN": 1.16}, "distance_between_the_minima_u½Å": {"HSE06": 2.31, "DD-r²SCAN": 2.57, "HISS": 2.5, "r²SCAN": 2.2}, "longest_move_of_an_atom_Å": {"HSE06": 0.14, "DD-r²SCAN": 0.15, "HISS": 0.15, "r²SCAN": 0.14}, "part_of_each_relaxation_energy_from_ions_beyond_the_cell_eV": 0.33, "states": [{"charge": 1, "net_spin_μB": 1, "structure_in_HSE06": "One C lies between the sites, with 1 C at 1.32 Å and 2 Si at 1.96 Å. One C lies 0.69 Å from a 2-fold site of O, with 1 C at 1.32 Å and 2 Si at 1.95 to 1.97 Å. A 2-fold site of O is empty, 1.42 Å from the C and 2.72 Å from the C. Those two atoms are 1.32 Å apart.", "relaxation_energy_eV": {"HSE06": 1.15, "DD-r²SCAN": 1.25, "HISS": 1.23, "r²SCAN": 1.06}, "phonon_energy_meV": {"HSE06": 36, "DD-r²SCAN": 34, "HISS": 35, "r²SCAN": 36}, "Huang_Rhys_factor": {"HSE06": 25.0, "DD-r²SCAN": 30.0, "HISS": 29.0, "r²SCAN": 23.0}}, {"charge": 0, "net_spin_μB": 0, "structure_in_HSE06": "One C lies between the sites, with 1 C at 1.38 Å and 2 Si at 1.88 to 1.89 Å. One C lies 0.70 Å from a 2-fold site of O, with 1 C at 1.38 Å and 2 Si at 1.86 to 1.90 Å. A 2-fold site of O is empty, 1.35 Å from the C and 2.71 Å from the C. Those two atoms are 1.38 Å apart.", "relaxation_energy_eV": {"HSE06": 1.22, "DD-r²SCAN": 1.31, "HISS": 1.29, "r²SCAN": 1.17}, "phonon_energy_meV": {"HSE06": 38, "DD-r²SCAN": 36, "HISS": 36, "r²SCAN": 38}, "Huang_Rhys_factor": {"HSE06": 26.0, "DD-r²SCAN": 30.0, "HISS": 29.0, "r²SCAN": 24.0}}], "electron_capture": {"reaction": "C_O–C_O(+1) + e⁻ → C_O–C_O(0)", "centre": "attractive", "energy_released_eV": {"HSE06": 5.96, "DD-r²SCAN": 7.01, "HISS": 6.48, "r²SCAN": 5.45}, "barrier_on_the_curves_eV": {"HSE06": "over 2.5", "DD-r²SCAN": "over 2.5", "HISS": "over 2.5", "r²SCAN": "over 2.5"}, "Marcus's_barrier_eV": {"HSE06": "over 2.5", "DD-r²SCAN": "over 2.5", "HISS": "over 2.5", "r²SCAN": "over 2.5"}, "emitted_light_eV": {"HSE06": 4.73, "DD-r²SCAN": 5.7, "HISS": 5.19, "r²SCAN": 4.28}, "its_width_at_0_K_eV": {"HSE06": 0.64, "DD-r²SCAN": 0.65, "HISS": 0.65, "r²SCAN": 0.64}, "absorbed_light_that_frees_the_carrier_eV": {"HSE06": 7.11, "DD-r²SCAN": 8.26, "HISS": 7.7, "r²SCAN": 6.5}, "doubts_on_the_cross_section": "In HSE06 the capture releases over three times its relaxation energy, where one vibration gives far too little, and other routes usually take over. An attractive centre often captures much faster through its hydrogen-like states.", "direct_multiphonon_cross_section_at_300_K_cm²": {"HSE06": "under 1e-24", "DD-r²SCAN": "under 1e-24", "HISS": "under 1e-24", "r²SCAN": "under 1e-24"}, "in_HSE06": {"coupling_eV_per_u½Å": 0.0065, "coupling_taken_at": "C_O–C_O(0)", "Sommerfeld_factor_at_300_K": 25.0}}, "hole_capture": {"reaction": "C_O–C_O(0) + h⁺ → C_O–C_O(+1)", "centre": "neutral", "energy_released_eV": {"HSE06": 1.87, "DD-r²SCAN": 3.57, "HISS": 2.5, "r²SCAN": 1.16}, "barrier_rests_on_an_extended_curve_in": "r²SCAN", "barrier_on_the_curves_eV": {"r²SCAN": 0.0}, "Marcus's_barrier_eV": {"HSE06": 0.1, "DD-r²SCAN": 1.03, "HISS": 0.31, "r²SCAN": 0.0}, "emitted_light_eV": {"HSE06": 0.71, "DD-r²SCAN": 2.32, "HISS": 1.27, "r²SCAN": 0.1}, "its_width_at_0_K_eV": {"DD-r²SCAN": 0.63, "HISS": 0.63}, "absorbed_light_that_frees_the_carrier_eV": {"HSE06": 3.09, "DD-r²SCAN": 4.88, "HISS": 3.78, "r²SCAN": 2.33}, "direct_multiphonon_cross_section_at_300_K_cm²": {"HSE06": 1.2e-16, "DD-r²SCAN": 8.4e-24, "HISS": 1.9e-18, "r²SCAN": 1.3e-15}, "its_range_among_the_hybrids_in_decades": 7.2, "in_HSE06": {"coupling_eV_per_u½Å": 0.0079, "coupling_taken_at": "C_O–C_O(+1)", "Sommerfeld_factor_at_300_K": 1.0, "coefficient_at_300_K_cm³_per_s": 7e-10, "cross_section_cm²": {"150 K": 1.2e-16, "450 K": 1.5e-16}, "its_activation_energy_near_300_K_eV": 0.01}}, "agreement_between_methods": {"the_level_lies": {"in the gap's lower half": "HSE06, DD-r²SCAN, HISS and r²SCAN"}, "the_lower_barrier_on_the_curves_is": {"the hole's": "HSE06, DD-r²SCAN, HISS and r²SCAN"}, "the_electron's_capture_is": {"inverted": "HSE06, DD-r²SCAN, HISS and r²SCAN"}, "the_hole's_capture_is": {"inverted": "HSE06, DD-r²SCAN, HISS and r²SCAN"}, "range_of_λ_among_the_hybrids_as_percent_of_its_mean": 7}, "atoms_in_HSE06": {"orbital_that_takes_the_carrier": "By Löwdin's projections at x = 0.5 and one k-point, which can make like atoms differ, it has 31% on C2 (mostly p), 25% on C1 (mostly p), 7% on Si2 (mostly p) and 6% on Si3 (mostly p), and 1% on the half of the atoms that is furthest from the defect.", "bonds_and_near_distances_that_change_most_Å_from_+1_to_0": ["Si3–C2 1.949 → 1.860", "Si1–C1 1.957 → 1.879", "Si4–C2 1.971 → 1.899", "Si2–C1 1.962 → 1.892", "C1–C2 1.323 → 1.378", "Si3–O2 1.591 → 1.622"], "columns": "atom | place at x = 0, in Å from the defect's middle | move to x = 1, in Å | moments at x = 0 and 1, in μB | Bader charges likewise", "nearest_atoms": ["C1 | -0.04 -0.07 -0.09 | 0.06 0.03 0.00 | 0.22 0.00 | -1.10 -1.42", "C2 | -1.15 -0.47 0.52 | 0.02 0.00 0.04 | 0.28 0.00 | -1.12 -1.44", "Si1 | -0.10 1.18 -1.59 | -0.02 -0.07 0.02 | 0.07 0.00 | 3.25 3.23", "Si2 | 1.50 -1.18 0.41 | 0.01 0.09 0.03 | 0.08 0.00 | 3.24 3.21", "Si3 | -0.61 -1.25 2.22 | 0.01 -0.03 -0.07 | 0.09 0.00 | 3.25 3.23", "Si4 | -3.06 -0.74 0.10 | 0.09 0.11 0.01 | 0.06 0.00 | 3.26 3.23", "O1 | -0.92 0.20 -2.55 | -0.05 0.06 -0.10 | 0.05 0.00 | -1.65 -1.67", "O2 | -0.57 -0.06 3.28 | 0.00 -0.07 0.01 | 0.00 0.00 | -1.67 -1.67"]}, "curves_in_HSE06": {"columns": "x | Q in u½Å | the cell's energy in eV above its own minimum, of C_O–C_O(+1) | of C_O–C_O(0). Brackets mark a point that the curve leaves out, as one charge's electrons are changing their state there or before it, and a dash one that wasn't obtained.", "points": ["-1.78 | -4.12 | 2.598 | 6.561", "-1.31 | -3.02 | 1.399 | 4.568", "-0.85 | -1.97 | 0.599 | 2.989", "-0.41 | -0.95 | 0.140 | 1.755", "0.00 | 0.00 | 0.000 | 0.890", "0.25 | 0.58 | 0.051 | 0.504", "0.50 | 1.15 | 0.206 | 0.226", "0.75 | 1.73 | 0.462 | 0.057", "1.00 | 2.31 | 0.819 | 0.000", "1.39 | 3.22 | 1.577 | 0.142", "1.81 | 4.18 | (2.542) | 0.603", "2.23 | 5.14 | – | 1.402", "2.67 | 6.16 | – | 2.601"]}, "host_crystal": {"primitive_cell_Å": ["4.9192 0.0000 0.0000", "-2.4596 4.2602 0.0000", "0.0000 0.0000 5.4160"], "supercell_matrix": [[-2, 1, 0], [-2, -3, 0], [2, 1, 2]], "nearest_image_Å": 13, "means_over_directions_in_r²SCAN": {"optical_permittivity": 2.4, "static_permittivity": 4.5, "mean_longitudinal_optical_phonon_meV": 124}, "masses_of_one_band_and_valley_in_HSE06": {"electron": {"density_of_states": 0.49, "harmonic_mean": 0.49}, "hole": {"density_of_states": 4.2, "harmonic_mean": 3.0}}}, "notes_on_the_results": {"notes_with_values_in_HSE06_unless_they_name_another_method": ["This C_O–C_O(+1) lies 0.15 eV above the lowest that was found at that charge, and so is metastable. The level between the two charges' lowest states is at 2.01 eV from the valence band's edge.", "In C_O–C_O(+1), C has left its site.", "C_O–C_O(+1) is never the lowest charge (a negative U), by at least 0.07 eV: +2 and 0 are equal at 2.08 eV from the valence band's edge.", "In C_O–C_O(0), C has left its site.", "A level that involves a strongly relaxed state can depend on the cell. "]}, "run_times": ["HSE06 relaxation and search for lower electronic states in our DFT code, 4 runs (144 atoms): 16 to 25 s each on one H100.", "HSE06 in our DFT code: both charges' relaxations, the points of both curves, and the searches for lower electronic states (144 atoms): 108 s on one H100.", "HSE06 relaxation of the perfect supercell, and band edges in the primitive cell, in our DFT code (144 atoms): 15 s on one H200.", "HSE06 electron–phonon couplings with the band edges in our DFT code (144 atoms): 104 s on one H100.", "DD-r²SCAN in our DFT code: both charges' relaxations, the points of both curves, and the searches for lower electronic states (144 atoms): 189 s on one H100.", "DD-r²SCAN relaxation of the perfect supercell, and band edges in the primitive cell, in our DFT code (144 atoms): 14 s on one H200.", "HISS in our DFT code: both charges' relaxations, the points of both curves, and the searches for lower electronic states (144 atoms): 162 s on one H100.", "HISS relaxation of the perfect supercell, and band edges in the primitive cell, in our DFT code (144 atoms): 24 s on one H200.", "r²SCAN in our DFT code: both charges' relaxations, the points of both curves, and the searches for lower electronic states (144 atoms): 534 s on 32 vCPUs (AMD EPYC 9755).", "r²SCAN relaxation of the perfect supercell, and band edges in the primitive cell, in our DFT code (144 atoms): 10 s on 32 vCPUs (AMD EPYC)."]}